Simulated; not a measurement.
{"formula": "Cu2AgGa", "space_group": "Pmmn", "property": "electric field gradients and quadrupole couplings", "method": {"name": "r²SCAN", "program": "dft", "known_error": "In our tests on 74 crystals, 83 quadrupole couplings of various elements lay typically 10% from the measured ones, and within 25% four times in five, though small ones can be far off."}, "notes": ["The gradients are for atoms at rest. Vzz is the tensor's principal value of largest size. A coupling is the size of eQVzz/h, for the isotope's tabulated quadrupole moment Q (Stone, IAEA, INDC(NDS)-0833, 2021)."], "caution": "Some of these results are doubtful; see the notes after them.", "values": {"sites": {"Cu": {"Vzz_1e21_V_per_m2": -0.24, "asymmetry": 0.81, "Vzz_axis": "along a", "isotope": "63Cu", "quadrupole_coupling_size_MHz": 1.27, "highest_NQR_line_MHz": 0.698}, "Ag": {"Vzz_1e21_V_per_m2": -3.49, "asymmetry": 0.07}, "Ga": {"Vzz_1e21_V_per_m2": 3.27, "asymmetry": 0.79, "isotope": "69Ga", "quadrupole_coupling_size_MHz": 13.5, "highest_NQR_line_MHz": 7.44}}}, "structure": {"origin_choice": 2, "cell": {"a": 4.248, "b": 5.427, "c": 4.794}, "sites": [["Cu", "4e", 0.25, 0.0084, 0.1533], ["Ag", "2a", 0.25, 0.25, 0.6494], ["Ga", "2b", 0.25, 0.75, 0.7099]], "relaxed_in": "r²SCAN", "starting_structure": "a calculated one from the Open Quantum Materials Database"}, "ground_state": {"method": "r²SCAN", "program": "dft", "energy_above_hull_meV_per_atom": 85, "magnetic_order": "none"}, "notes_on_the_results": {"notes": ["At Cu, a coarser mesh of k-points changes the gradient by 10%.", "By Löwdin's projections, Cu's d orbitals hold 9.77 electrons, and dxy + dx²−y² − (dxz + dyz)/2 − dz² is +0.01, with z along the axis of Vzz. These counts move charge from anions to cations, so they compare only between sites with like neighbours, and to about 0.03 electron. A positive imbalance makes Vzz more positive, but uneven p orbitals, which aren't counted, often outweigh it.", "At Ag and Ga, a coarser mesh of k-points may change the gradient by up to a quarter, or by 0.04 × 10²¹ V/m² where it is small.", "Where the asymmetry is near 1, Vzz's sign and axis say little."]}, "run_times": {"this_property": ["r²SCAN single point with electric field gradients, 2 runs (8 atoms): 15 s (1,728 k-points) and 26 s (3,640 k-points) on 16 vCPUs.", "r²SCAN single point (8 atoms, 784 k-points): 42 s on 4 vCPUs (Intel Xeon).", "Together these used 14 vCPU-minutes."]}}